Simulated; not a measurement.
{"material": "amorphous SiO₂/largely crystalline HfO₂ with an oxide layer of 50% Ce and 50% Ga", "family": "dipole layers between amorphous silica and largely crystalline hafnia", "design": {"dopant": "Ce", "codopant": "Ga", "share": 50}, "added_cations_1e14_per_cm2": {"Ce": 3.63, "Ga": 3.63}, "method": "Learned potentials made this structure. NEP89 quenched the two films, and PET-MAD relaxed them, and then, with every mass set to 25 u, melted the middle of the stack at 5000 K, held it at 3200 K for 4.5 ps, cooled it to 1400 K in 9 ps and then to 100 K, and relaxed it. r²SCAN at 500 eV (PAW, Γ point, dipole correction) then relaxed it for up to 12 steps, towards 0.12 eV/Å. Atoms tagged 0 stayed where the potentials put them, and those tagged 2 moved as one body. The undoped stacks' and crystalline oxides' values were calculated beforehand in the DFT code, with the same PAW files. A threshold shift is the vacuum step of a blank, which is the same stack with a layer of HfO₂, less this stack's.", "check_against_measurements": "This method missed its check: for six elements, differences between mean shifts were 0.32 V off, where 0.25 was allowed and predicting no change gives 0.44. That supports a large change's direction, and not its size. The other quantities are unchecked. No measured shift was compared for Ce. No measured shift was compared for Ga.", "limits": "There is no silicon channel, gate metal or fixed charge, and the layer was put at the interface by hand. The potentials have no explicit long-range electrostatics. PET-MAD's energies favour large dipoles more than r²SCAN's do, so it probably exaggerates differences between layers. The slab's free faces can set its gap. The melt's height is fixed by an assumed volume for each oxide, which the added thickness mostly repeats.", "note": "This is one small glass. Its step scatters from glass to glass by 0.6 to 1.2 V, depending on the layer, so only the mean of many is a prediction. A state's shares are as the DFT code divides it among the atoms, and another division would give other shares.", "zero_of_the_shifts": "The blank only adds HfO₂ to HfO₂, which should shift nothing, yet its vacuum step lies 0.26 ± 0.05 V from that of the stack with no layer, for an unknown cause. So the zero of these shifts is unsure by about that much, and those from the blank were mostly more negative than the measured ones. This layer's mean shift is negative from the blank and positive from the stack with no layer, so the calculation doesn't show which way it moves a threshold.", "threshold_shift_of_all_cells_V": {"mean": -0.253, "standard_error": 0.059, "cells": 126, "mean_from_the_stack_with_no_layer": 0.024}, "r2SCAN": {"vacuum_step_hafnia_less_silica_eV": -1.016, "slab_gap_eV": 1.736, "highest_filled_state_shares": {"O": 0.93, "Si": 0.0, "Hf": 0.01, "Ga": 0.05, "Ce": 0.02}, "lowest_empty_state_shares": {"O": 0.05, "Si": 0.0, "Hf": 0.0, "Ga": 0.0, "Ce": 0.95}, "threshold_shift_V": -0.038, "largest_force_left_eV_per_angstrom": 0.112, "dopants": {"Ce": {"effective_coordination_number": 5.19, "oxygen_bond_angstrom": 2.221, "share_of_its_oxygens_on_Si": 0.16, "share_of_its_oxygens_on_Hf": 0.74}, "Ga": {"effective_coordination_number": 4.46, "oxygen_bond_angstrom": 1.893, "share_of_its_oxygens_on_Si": 0.29, "share_of_its_oxygens_on_Hf": 0.53}}, "Si_O_Si_bridges": 45, "oxygens_on_one_Si": 6, "O_O_bonds": 0}, "structure_from_the_learned_potentials": {"cell_angstrom": [10.5, 10.5, 29.0], "elements": "O Si O O O Si Si Si Si O O Si O O Si O O Si O O O Si O O O O O Si Si Si O O O O O Si O Si O Si O O O Si Si O O O Si Si O O Si O Si O O O O O O Si O O Si O O O O O O Si Hf O O Hf O Hf O Hf O O Hf O Hf O O O O O Hf Hf Hf O O Hf O O O Hf O Hf O Hf O O O O Hf Hf Hf Hf O Hf O O O Hf O O O O O Hf O Hf O O O O Hf O O O O Hf O O O O O Hf O O Ga O O Ce O O O O O O Ce O Ga O Ga Ce O Ce O Ga O O", "tags": "0001011010000111101011011110001101000101110000011001111010000110010101112222112111222211111122212211222211112211122221122121221111122111212222111111111111111111111111", "positions_angstrom": [[9.705, 2.914, 5.244], [5.353, 4.503, 6.655], [2.316, 9.972, 5.769], [6.183, 3.476, 10.507], [0.91, 6.389, 7.585], [9.004, 6.094, 12.195], [6.719, 9.612, 10.916], [0.956, 6.766, 5.985], [1.434, 7.077, 11.659], [6.154, 0.969, 7.85], [7.594, 1.298, 5.682], [10.492, 2.656, 8.394], [0.578, 3.699, 7.299], [7.531, 8.672, 9.908], [4.837, 2.594, 10.969], [1.436, 7.212, 10.014], [1.826, 10.124, 10.358], [9.18, 1.547, 6.021], [5.511, 10.164, 10.021], [6.654, 5.392, 6.276], [1.152, 3.602, 11.6], [1.634, 9.967, 11.99], [1.204, 1.643, 8.772], [1.996, 8.422, 12.347], [5.21, 7.252, 13.978], [5.205, 1.685, 12.264], [9.133, 4.43, 12.077], [7.882, 5.614, 7.281], [3.874, 9.891, 6.305], [2.011, 6.292, 8.77], [0.005, 6.714, 12.347], [6.287, 6.196, 9.894], [5.508, 2.968, 6.138], [2.452, 5.848, 11.953], [10.183, 0.298, 5.671], [0.75, 9.684, 6.234], [4.953, 0.424, 5.603], [7.624, 7.113, 9.584], [9.308, 1.839, 7.619], [2.407, 4.487, 11.084], [9.832, 0.188, 9.809], [3.735, 3.676, 11.376], [0.666, 5.363, 5.162], [6.073, 1.426, 6.285], [3.725, 6.947, 6.468], [9.153, 5.271, 6.436], [5.13, 4.514, 8.276], [2.243, 4.843, 9.49], [10.101, 3.403, 11.285], [10.303, 4.247, 5.978], [4.221, 5.457, 6.01], [9.902, 3.403, 9.69], [0.848, 0.109, 9.183], [7.073, 8.967, 14.706], [6.303, 4.644, 9.382], [3.804, 10.355, 7.869], [9.556, 1.966, 11.847], [2.442, 7.147, 5.532], [4.506, 8.368, 6.23], [0.769, 9.697, 7.867], [0.193, 8.203, 5.768], [5.779, 8.785, 13.742], [7.832, 0.184, 11.526], [7.91, 7.113, 7.931], [4.909, 0.551, 8.819], [2.458, 0.564, 12.756], [7.689, 4.542, 8.502], [4.317, 1.825, 9.632], [3.37, 6.848, 8.064], [10.488, 10.08, 12.253], [8.694, 6.518, 10.635], [9.444, 0.402, 11.349], [0.937, 6.551, 23.399], [0.929, 2.549, 21.831], [0.937, 5.074, 22.015], [4.435, 1.297, 23.412], [6.161, 8.928, 20.211], [0.917, 7.503, 16.583], [2.687, 5.4, 23.831], [0.885, 2.222, 19.652], [7.9, 0.85, 17.862], [2.806, 8.874, 20.11], [6.184, 3.96, 22.305], [6.187, 0.149, 23.838], [0.933, 1.294, 23.411], [7.933, 10.328, 22.017], [2.365, 5.971, 16.512], [4.722, 8.646, 18.056], [2.666, 6.361, 19.788], [9.704, 6.362, 20.21], [6.504, 5.044, 18.143], [4.374, 2.35, 19.537], [7.935, 6.55, 23.402], [4.432, 7.798, 21.824], [0.935, 10.329, 22.01], [7.958, 2.302, 19.724], [2.684, 2.591, 23.786], [7.93, 2.55, 21.826], [6.387, 4.12, 13.415], [7.632, 2.327, 16.401], [6.188, 7.84, 23.779], [7.934, 1.299, 23.41], [4.436, 10.325, 22.023], [2.685, 3.958, 22.31], [9.656, 8.942, 20.103], [0.748, 3.72, 18.311], [9.604, 1.118, 19.815], [6.292, 6.41, 19.778], [6.185, 9.212, 22.307], [9.684, 9.215, 22.296], [6.218, 10.12, 18.596], [2.461, 4.901, 18.344], [6.24, 1.157, 19.929], [4.436, 6.545, 23.407], [2.679, 7.843, 23.777], [9.677, 2.594, 23.788], [7.931, 7.8, 21.817], [0.929, 7.456, 19.838], [2.732, 3.694, 20.142], [9.686, 5.405, 23.829], [4.434, 5.074, 22.016], [0.925, 8.742, 18.306], [9.685, 7.845, 23.767], [4.472, 7.436, 19.7], [4.432, 2.546, 21.826], [2.684, 9.211, 22.302], [4.641, 0.821, 18.046], [8.69, 3.003, 14.936], [8.285, 6.088, 18.143], [3.647, 1.966, 15.112], [8.029, 7.466, 19.747], [9.686, 0.15, 23.827], [6.185, 5.399, 23.83], [7.832, 8.801, 18.167], [2.578, 8.612, 16.244], [9.695, 10.05, 18.327], [2.68, 0.148, 23.83], [6.644, 1.456, 14.927], [7.934, 5.077, 22.014], [0.937, 7.799, 21.813], [6.182, 2.591, 23.781], [9.683, 3.962, 22.311], [6.112, 3.712, 19.828], [0.606, 6.206, 18.183], [9.721, 4.917, 18.796], [3.64, 3.332, 17.774], [6.584, 6.171, 16.136], [2.747, 10.165, 18.061], [4.623, 9.795, 14.139], [9.862, 9.065, 16.474], [8.223, 3.567, 18.109], [10.067, 6.65, 15.45], [6.147, 8.827, 12.166], [4.524, 5.889, 18.103], [4.182, 6.997, 16.067], [2.691, 1.182, 19.763], [6.209, 5.679, 14.265], [9.618, 3.643, 20.243], [4.349, 3.342, 15.972], [7.436, 2.448, 13.268], [4.453, 5.027, 15.176], [8.308, 7.636, 15.803], [6.05, 3.47, 16.808], [3.999, 0.948, 13.677], [7.97, 6.448, 13.384], [0.815, 0.813, 18.022]]}, "structure_after_r2SCAN": {"cell_angstrom": [10.5, 10.5, 29.0], "elements": "O Si O O O Si Si Si Si O O Si O O Si O O Si O O O Si O O O O O Si Si Si O O O O O Si O Si O Si O O O Si Si O O O Si Si O O Si O Si O O O O O O Si O O Si O O O O O O Si Hf O O Hf O Hf O Hf O O Hf O Hf O O O O O Hf Hf Hf O O Hf O O O Hf O Hf O Hf O O O O Hf Hf Hf Hf O Hf O O O Hf O O O O O Hf O Hf O O O O Hf O O O O Hf O O O O O Hf O O Ga O O Ce O O O O O O Ce O Ga O Ga Ce O Ce O Ga O O", "tags": "0001011010000111101011011110001101000101110000011001111010000110010101112222112111222211111122212211222211112211122221122121221111122111212222111111111111111111111111", "positions_angstrom": [[9.705, 2.914, 5.244], [5.353, 4.503, 6.655], [2.316, 9.972, 5.769], [6.209, 3.438, 10.448], [0.91, 6.389, 7.585], [9.059, 6.11, 12.138], [6.765, 9.644, 10.86], [0.956, 6.766, 5.985], [1.481, 7.094, 11.631], [6.154, 0.969, 7.85], [7.594, 1.298, 5.682], [10.492, 2.656, 8.394], [0.578, 3.699, 7.299], [7.55, 8.7, 9.843], [4.843, 2.604, 10.911], [1.456, 7.232, 9.996], [1.851, 10.121, 10.337], [9.18, 1.547, 6.021], [5.516, 10.182, 10.021], [6.654, 5.392, 6.276], [1.198, 3.611, 11.598], [1.667, 9.98, 11.969], [1.204, 1.643, 8.772], [2.036, 8.438, 12.323], [5.327, 7.303, 13.883], [5.232, 1.676, 12.176], [9.177, 4.454, 12.021], [7.882, 5.614, 7.281], [3.874, 9.891, 6.305], [2.011, 6.292, 8.77], [0.053, 6.728, 12.294], [6.309, 6.197, 9.904], [5.508, 2.968, 6.138], [2.502, 5.872, 11.93], [10.183, 0.298, 5.671], [0.75, 9.684, 6.234], [4.953, 0.424, 5.603], [7.633, 7.13, 9.57], [9.308, 1.839, 7.619], [2.442, 4.505, 11.075], [9.853, 0.182, 9.798], [3.781, 3.709, 11.344], [0.666, 5.363, 5.162], [6.073, 1.426, 6.285], [3.725, 6.947, 6.468], [9.153, 5.271, 6.436], [5.13, 4.514, 8.276], [2.24, 4.846, 9.484], [10.153, 3.414, 11.273], [10.303, 4.247, 5.978], [4.221, 5.457, 6.01], [9.922, 3.422, 9.682], [0.865, 0.108, 9.174], [7.168, 9.047, 14.623], [6.309, 4.65, 9.372], [3.804, 10.355, 7.869], [9.612, 1.974, 11.818], [2.442, 7.147, 5.532], [4.506, 8.368, 6.23], [0.769, 9.697, 7.867], [0.193, 8.203, 5.768], [5.879, 8.837, 13.67], [7.868, 0.218, 11.48], [7.91, 7.113, 7.931], [4.909, 0.551, 8.819], [2.492, 0.585, 12.717], [7.689, 4.542, 8.502], [4.29, 1.833, 9.592], [3.37, 6.848, 8.064], [10.518, 10.086, 12.247], [8.731, 6.55, 10.593], [9.483, 0.411, 11.335], [1.121, 6.596, 23.163], [1.112, 2.593, 21.595], [1.12, 5.119, 21.78], [4.619, 1.342, 23.176], [6.328, 8.974, 19.974], [1.067, 7.555, 16.364], [2.87, 5.445, 23.596], [1.062, 2.267, 19.415], [8.085, 0.874, 17.624], [2.997, 8.94, 19.858], [6.368, 4.005, 22.069], [6.37, 0.193, 23.602], [1.117, 1.338, 23.175], [8.116, 10.372, 21.781], [2.534, 6.034, 16.328], [4.898, 8.682, 17.817], [2.832, 6.425, 19.573], [9.884, 6.411, 20.005], [6.677, 5.094, 17.924], [4.561, 2.388, 19.319], [8.119, 6.594, 23.166], [4.615, 7.842, 21.588], [1.119, 10.374, 21.774], [8.134, 2.346, 19.499], [2.867, 2.635, 23.55], [8.114, 2.595, 21.59], [6.421, 4.225, 13.131], [7.781, 2.364, 16.193], [6.371, 7.884, 23.543], [8.118, 1.343, 23.174], [4.62, 10.37, 21.787], [2.869, 4.003, 22.074], [9.839, 8.992, 19.862], [0.932, 3.778, 18.091], [9.779, 1.168, 19.583], [6.478, 6.46, 19.546], [6.368, 9.256, 22.071], [9.868, 9.259, 22.06], [6.397, 10.16, 18.36], [2.641, 4.954, 18.144], [6.436, 1.185, 19.701], [4.619, 6.589, 23.171], [2.862, 7.887, 23.541], [9.861, 2.639, 23.552], [8.114, 7.844, 21.581], [1.094, 7.516, 19.611], [2.915, 3.741, 19.918], [9.87, 5.45, 23.594], [4.618, 5.118, 21.78], [1.107, 8.803, 18.074], [9.869, 7.89, 23.531], [4.653, 7.481, 19.482], [4.615, 2.591, 21.59], [2.867, 9.256, 22.066], [4.824, 0.872, 17.827], [8.762, 3.045, 14.692], [8.474, 6.12, 17.931], [3.716, 2.032, 14.973], [8.213, 7.509, 19.523], [9.87, 0.195, 23.591], [6.369, 5.443, 23.594], [8.003, 8.832, 17.941], [2.731, 8.667, 16.026], [9.872, 10.102, 18.091], [2.864, 0.193, 23.594], [6.706, 1.521, 14.761], [8.118, 5.122, 21.778], [1.121, 7.844, 21.577], [6.366, 2.636, 23.545], [9.867, 4.007, 22.075], [6.298, 3.746, 19.61], [0.761, 6.267, 17.969], [9.904, 4.97, 18.575], [3.813, 3.38, 17.58], [6.728, 6.194, 15.984], [2.921, 10.214, 17.833], [4.708, 9.833, 14.059], [10.02, 9.087, 16.248], [8.386, 3.6, 17.869], [10.23, 6.663, 15.242], [6.232, 8.833, 12.099], [4.688, 5.926, 17.918], [4.332, 7.081, 15.933], [2.865, 1.233, 19.518], [6.262, 5.682, 14.144], [9.788, 3.694, 20.002], [4.498, 3.386, 15.791], [7.44, 2.507, 13.079], [4.59, 5.063, 15.0], [8.458, 7.637, 15.595], [6.208, 3.516, 16.594], [4.059, 0.966, 13.591], [8.041, 6.491, 13.324], [0.981, 0.872, 17.789]]}, "run_times": ["melt and quench of 2 cells with the learned potential PET-MAD, 64 runs (166 atoms): 2,570 to 5,156 s each on 4 vCPUs (AMD EPYC, Intel Xeon).", "r²SCAN relaxation, 128 runs (166 atoms): 388 to 4,850 s each on 16 vCPUs (AMD EPYC, Intel Xeon).", "HSE06 single point, 4 runs (166 atoms): 879 to 1,239 s each on 16 vCPUs (AMD EPYC, Intel Xeon)."]}